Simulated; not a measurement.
{"formula": "La2PdSn3", "space_group": "Pmm2", "property": "Mössbauer parameters", "of": {"nucleus": "119Sn"}, "method": {"name": "r²SCAN", "program": "dft", "known_error": "In our tests its isomer shifts missed 27 measured ones by 0.12 mm/s on average, and its splittings were typically a quarter off, and too large for tin(II)."}, "notes": ["The parameters are for atoms at rest. Velocities are for the γ ray of 23.87 keV. The splitting has the sign of eQVzz, for the excited level's tabulated quadrupole moment Q of −132 mb (Stone, IAEA, INDC(NDS)-0833, 2021). A site's number counts its element's sites in the structure's order.", "The isomer shift is against CaSnO₃ or SnO₂, from the density at the nucleus by a straight line that is fitted to the measured shifts of 27 sites. How well it ranks similar crystals hasn't been tested.", "Spin–orbit coupling is left out, which can move the gradients at and beside Sn. In our tests it moved some heavy elements' by next to nothing, and Bi's in Bi₂Se₃ by over half.", "Where the asymmetry is near 1, the signs and Vzz's axis say little."], "structure": {"cell": {"a": 4.392, "b": 4.789, "c": 7.974}, "sites": [["La", "1a", 0, 0, 0], ["La", "1b", 0, 0.5, 0.4921], ["Pd", "1c", 0.5, 0, 0.3092], ["Sn", "1c", 0.5, 0, 0.6373], ["Sn", "1d", 0.5, 0.5, 0.1782], ["Sn", "1d", 0.5, 0.5, 0.8257]], "relaxed_in": "r²SCAN", "starting_structure": "a calculated one from the Alexandria database"}, "values": {"sites": {"Sn1": {"isomer_shift_mm_per_s": 1.93, "quadrupole_splitting_mm_per_s": -1.34, "Vzz_1e21_V_per_m2": 15.5, "asymmetry": 0.52, "Vzz_axis": "along b"}, "Sn2": {"isomer_shift_mm_per_s": 1.79, "quadrupole_splitting_mm_per_s": -1.5, "Vzz_1e21_V_per_m2": 17.5, "asymmetry": 0.46, "Vzz_axis": "along c (towards a neighbouring Sn)"}, "Sn3": {"isomer_shift_mm_per_s": 1.87, "quadrupole_splitting_mm_per_s": 1.06, "Vzz_1e21_V_per_m2": 11.2, "asymmetry": 0.98}}, "mean_isomer_shift_mm_per_s": 1.87}, "ground_state": {"method": "r²SCAN", "program": "dft", "energy_above_hull_meV_per_atom": 43, "magnetic_order": "none"}, "notes_on_the_results": {"notes": ["At Sn3 the asymmetry is so near 1 that the quadrupole splitting and Vzz have no sign.", "By Löwdin's projections, Sn1's valence shell holds 1.37 s and 2.89 p electrons, of which the p orbital along the axis of Vzz holds 0.80 electrons, and the two across it 1.04 each on average; Sn2's valence shell holds 1.35 s and 3.03 p electrons, of which the p orbital along the axis of Vzz holds 0.83 electrons, and the two across it 1.10 each on average; Sn3's valence shell holds 1.31 s and 2.88 p electrons, of which the p orbital along the axis of Vzz holds 0.85 electrons, and the two across it 1.01 each on average. These counts move charge from anions to cations, so they compare only between sites with like neighbours, and to about 0.03 electron. In our tests such counts followed large changes of a gradient, but not always those of about 10%. In a few test crystals an s electron was worth about +3.6 mm/s of shift, and a p electron −0.4."]}, "run_times": {"this_property": ["r²SCAN single point with electric field gradients (6 atoms, 2,352 k-points): 34 s on 16 vCPUs (Intel Xeon).", "r²SCAN single point with electric field gradients (6 atoms, 1,080 k-points): 74 s on 4 vCPUs (Intel Xeon).", "r²SCAN single point (6 atoms, 540 k-points): 48 s on 4 vCPUs (Intel Xeon).", "Together these used 17 vCPU-minutes."]}}